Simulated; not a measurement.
{"formula": "Na2SmTbSe4", "space_group": "P2/m", "property": "refractive index and optical absorption", "method": {"name": "r²SCAN+rVV10 by independent particles, moved to HSE06's gap, without excitons, local fields, phonons or spin–orbit coupling", "program": "our DFT code", "known_error": "We have no test with 4f electrons held in the core, and in our tests on 54 other crystals with direct gaps over 1.2 eV, it missed the refractive index measured below the gap by 3% on average."}, "notes": ["The 4f electrons of Sm and Tb are held in the core, so every transition from or to them is missing, and the real crystal can absorb light below these onsets.", "The onsets share the error of HSE06's gap. In our tests on six semiconductors with 4f electrons in the core, HSE06's gap was narrower than the measured one, mostly an edge of absorption, by 0.35 eV on average and by up to 0.6.", "The remaining notes are on the crystal's structure and ground state.", "Sm and Tb are calculated as trivalent, with their 4f electrons held in the core, so those moments and levels are left out. Their PAW files are pslibrary's, regenerated with an added f projector that was set by agreement with VASP.", "Sm's empty 4f level may really lie below the conduction band, and narrow the gap.", "The gap in r²SCAN+rVV10 is usually too narrow, unless a real 4f level lies inside it."], "values": {"refractive_index_at_long_wavelengths": 2.39, "electronic_permittivity": 5.71, "refractive_index_at_589_nm": 2.56, "refractive_index_at_589_nm_by_polarisation": {"perpendicular to the ab plane": 2.43, "along b": 2.62, "along a": 2.62}, "birefringence_at_long_wavelengths": 0.138, "birefringence_at_589_nm": 0.19, "abbe_number": null, "onset_of_direct_absorption_at_1_per_μm_eV": 3.39, "onset_above_band_gap_eV": 0.85, "onset_of_direct_absorption_at_10_per_μm_eV": 3.47, "direct_absorption_at_589_nm_per_μm": 0, "efficiency_of_an_ideal_solar_cell_0.5_μm_thick_by_direct_absorption_percent": 1.7}, "structure": {"cell": {"a": 7.199, "b": 4.156, "c": 7.276, "beta": 109.25}, "sites": [["Na", "1a", 0, 0, 0], ["Na", "1e", 0.5, 0.5, 0], ["Sm", "1f", 0, 0.5, 0.5], ["Tb", "1g", 0.5, 0, 0.5], ["Se", "2m", 0.2491, 0, 0.7366], ["Se", "2n", 0.2587, 0.5, 0.2653]], "relaxed_in": "r²SCAN+rVV10", "starting_structure": "a calculated one from the Alexandria database"}, "ground_state": {"method": "r²SCAN+rVV10", "program": "our DFT code", "energy_above_hull_meV_per_atom": 1, "magnetic_order_without_4f_moments": "none"}, "notes_on_the_results": {"notes": ["Every transition is moved up by 0.44 eV, which makes the least direct gap 2.56 eV, as in HSE06. That is also its band gap, to within 0.02 eV.", "The transition across r²SCAN+rVV10's least direct gap, at Γ, is weak: its Kane energy 2|p|²/m is 0.01 eV, as a mean over polarisations. That is summed over the 2 transitions within about 0.03 eV of the lowest. The first transition at that point whose mean Kane energy is 1 eV or more lies 0.89 eV higher.", "Direct absorption that is under 1 per μm, but can still matter in a thick piece, begins at the least direct gap of 2.56 eV.", "The polarisations' onsets lie close together: their spread, from where one reaches 1 per μm to where all do, is 0.04 eV.", "Up to 10 eV, the mean ε₂, smoothed by 0.1 eV, has peaks of 11 at 3.9 eV and 10 at 6.5 eV.", "The mean index rises by 0.1560 from 656 to 486 nm, for an Abbe number of 10.0, which doesn't count, since the crystal absorbs at or near those wavelengths.", "Sunlight (AM1.5G) offers 5.6 mA/cm² above the band gap of 2.55 eV, of which a film 500 nm thick on a mirror, with no reflection at its front, absorbs 0.8. With only the radiative loss of a perfect absorber with that gap, a film's efficiency would be 1.7%."]}, "run_times": {"this_property": ["Our DFT code, HSE06 single point with band energies (8 atoms, 48 k-points, bands at 3 k-points): 56 s on 16 vCPUs (Intel Xeon).", "Our DFT code, r²SCAN+rVV10 single point with independent-particle optics (8 atoms, 80 k-points, 100 bands, k·p interpolation between the k-points): 75 s on 4 vCPUs (Intel Xeon).", "Our DFT code, r²SCAN+rVV10 single point with independent-particle optics (8 atoms, 80 k-points, 1 k-point for the optics, 25 empty bands): 26 s on 4 vCPUs (Intel Xeon).", "Together these used 22 vCPU-minutes."]}}